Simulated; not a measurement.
{"formula": "Mg3Ni2Ga3", "space_group": "Cmcm", "property": "Bader charges", "method": {"name": "r²SCAN, with Bader's analysis of the density", "program": "our DFT code", "known_error": "In our tests on over 100 crystals, our DFT code's and VASP's mean charges of an element differed by 0.01 e in the median, and by about 0.3 e at most, in perchlorates, where our DFT code's match a calculation with all the electrons."}, "notes": ["Sites are numbered by element in the order of the structure's list, and are given only where an element's atoms differ by 0.05 e or more.", "A Bader charge is not an oxidation state: in a salt it's usually smaller, and in an alloy it also counts how the atoms share the space.", "Our own script averages the atoms' charges, and gives any maximum of the density on a bond between two like atoms of a non-metal or metalloid to those atoms.", "Electrons between the atoms, as in an electride, count as an atom's unless the density has a maximum there."], "structure": {"cell": {"a": 4.087, "b": 9.594, "c": 13.312}, "sites": [["Mg", "4c", 0, 0.1395, 0.25], ["Mg", "8f", 0, 0.4247, 0.1104], ["Ni", "8f", 0, 0.2887, 0.602], ["Ga", "4c", 0, 0.8437, 0.25], ["Ga", "8f", 0, 0.1292, 0.0389]], "relaxed_in": "r²SCAN", "starting_structure": "a calculated one from the Alexandria database"}, "values": {"mean_charges_e": {"Mg": 1.57, "Ni": -1.13, "Ga": -0.82}, "charges_of_unlike_sites_e": {"Ga1": -1.36, "Ga2": -0.54}, "mean_basin_volumes_Å3": {"Mg": 6.6, "Ni": 20.3, "Ga": 23.4}}, "ground_state": {"method": "r²SCAN", "program": "our DFT code", "energy_above_hull_meV_per_atom": 55, "magnetic_order": "none"}, "run_times": {"this_property": ["Our DFT code, r²SCAN single point with Bader charges (16 atoms, 384 k-points): 27 s on 16 vCPUs (Intel Xeon)."]}}